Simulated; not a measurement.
{"formula": "Tl2Ac2NpS6", "space_group": "C2/m", "property": "refractive index and optical absorption", "method": {"name": "r²SCAN+rVV10 by independent particles, moved to HSE06's gap, without excitons, local fields, phonons or spin–orbit coupling", "program": "dft", "known_error": "We have no test on magnets, and in our tests on 54 other crystals with direct gaps over 1.2 eV, it missed the refractive index measured below the gap by 3% on average."}, "notes": ["In a magnet one shift for all transitions is crude, and those within an ion's own shell, which colour many such crystals, are missing. With Tl and Np, spin–orbit coupling could lower the edge by anything from almost nothing to about 1.2 eV, and no value from this spectrum is corrected for that. If p, d or f levels of Tl and Np form a band edge, spin–orbit coupling mixes them, which can brighten a weak or forbidden transition, though not one that parity forbids, and can shrink the spread between polarisations. r²SCAN+rVV10 misplaces the f levels of Np, so the transitions from or to them are unreliable.", "Spin–orbit coupling, which is left out, splits a partly filled f shell, and may change the gap and this spectrum markedly.", "The onsets share the error of HSE06's gap. We have no test on such magnets, and in our tests on four magnetic dioxides of actinides HSE06 missed the measured gap by 0.3 eV on average.", "The remaining notes are on the crystal's structure and ground state.", "A partly filled 5f shell has several states in r²SCAN, and a calculation can end in one that is up to 0.1 eV per atom above the lowest, with another gap and another ranking of the magnetic orders.", "The ground state's moments on neptunium are the spins alone, without the orbital moments that spin–orbit coupling brings. The real moments on neptunium, and their order, may be quite different, or they may vanish.", "r²SCAN puts the filled 5f levels of neptunium too high and the empty ones too low, so the real gap may be much wider than r²SCAN's.", "With spin–orbit coupling a gap in r²SCAN+rVV10 is usually too narrow, so it needn't be nearer the real one than the gap without.", "r²SCAN+rVV10 can choose the wrong magnetic order, or give one to a crystal that really has none."], "values": {"refractive_index_at_long_wavelengths": 2.34, "electronic_permittivity": 5.49, "refractive_index_at_589_nm": 2.49, "refractive_index_at_589_nm_by_polarisation": {"nearly perpendicular to the ab plane": 2.44, "along a": 2.48, "at 3° from b": 2.54}, "birefringence_at_long_wavelengths": 0.08, "birefringence_at_589_nm": 0.102, "abbe_number": null, "onset_of_direct_absorption_at_1_per_μm_eV": 2.56, "onset_above_band_gap_eV": 0.27, "onset_of_direct_absorption_at_10_per_μm_eV": 3.47, "direct_absorption_at_589_nm_per_μm": 0, "efficiency_of_an_ideal_solar_cell_0.5_μm_thick_by_direct_absorption_percent": 9.3}, "structure": {"cell": {"a": 7.494, "b": 12.82, "c": 7.643, "beta": 109.13}, "sites": [["Tl", "4g", 0, 0.1685, 0], ["Ac", "4h", 0, 0.3347, 0.5], ["Np", "2c", 0, 0, 0.5], ["S", "4i", 0.2301, 0, 0.2893], ["S", "8j", 0.2211, 0.1548, 0.7029]], "relaxed_in": "r²SCAN+rVV10", "starting_structure": "a calculated one from the Alexandria database"}, "ground_state": {"method": "r²SCAN+rVV10", "program": "dft", "energy_above_hull_meV_per_atom": 122, "magnetic_order": "antiferromagnetic"}, "notes_on_the_results": {"notes": ["Every transition is moved up by 0.95 eV, which makes the least direct gap 2.31 eV, as in HSE06. The band gap in HSE06 is 2.29 eV, and without phonons nothing is absorbed between the two.", "The transition across r²SCAN+rVV10's least direct gap is forbidden or nearly so: its Kane energy 2|p|²/m is under 0.01 eV. The first transition at that point whose mean Kane energy is 1 eV or more lies 2.46 eV higher.", "Some polarisation reaches 1 per μm at 2.48 eV, and at 3.04 eV all of them do, a spread of 0.56 eV. The first polarisation lies at 48° from b and the last at 22° from a, 81° apart. In between, the strongest absorption falls back to 1.4 per μm, at 2.76 eV.", "Up to 9 eV, the mean ε₂, smoothed by 0.1 eV, has a peak of 10 at 5.7 eV.", "The mean index rises by 0.1467 from 656 to 486 nm, for an Abbe number of 10.1, which doesn't count, since the crystal absorbs at or near those wavelengths.", "Sunlight (AM1.5G) offers 9.1 mA/cm² above the band gap of 2.29 eV, of which a film 500 nm thick on a mirror, with no reflection at its front, absorbs 5.1. With only the radiative loss of a perfect absorber with that gap, a film's efficiency would be 9.3%."]}, "run_times": {"this_property": ["HSE06 single point with band energies, 2 runs (22 atoms, 8 k-points, bands at 3 k-points, spin-polarised): 6.3 to 7.9 min each on 32 vCPUs (AMD EPYC).", "PBEsol+U single point, 2 runs (22 atoms, 4 k-points, spin-polarised): 12 to 63 s each on 4 vCPUs (AMD EPYC).", "PBEsol+U single point (22 atoms, 4 k-points, spin-polarised): 3.0 min on 16 vCPUs (Intel Xeon).", "PBEsol+U search for the lowest filling of the orbitals (22 atoms, 4 k-points, spin-polarised, light settings): 73 s on 4 vCPUs (AMD EPYC).", "r²SCAN+rVV10 single point with independent-particle optics (22 atoms, 60 k-points, 192 empty bands, k·p interpolation between the k-points, spin-polarised): 38 min on 32 vCPUs (AMD EPYC).", "r²SCAN+rVV10 single point with independent-particle optics (22 atoms, 60 k-points, 1 k-point for the optics, 108 empty bands, spin-polarised): 19 min on 16 vCPUs (Intel Xeon).", "Together these used 34 vCPU-hours."]}}